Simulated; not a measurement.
{"formula": "HoMoO4F", "space_group": "P2_1/c", "property": "band gap under pressure", "method": {"name": "r²SCAN, from cells of slightly less and more volume with the shape and atoms relaxed, at 0 K", "program": "our DFT code", "known_error": "In our tests of r²SCAN on nine mostly stiff crystals without moments, the gap's dE/d ln V was on average 1.0 eV from the measured one and its dE/dP 7 meV per GPa, though a soft crystal's error per GPa can be many times that; none of those tests used our PAW files with 4f in the core."}, "notes": ["With 4f held in the core, the band edges are those of the other electrons, and the real crystal may have a 4f level between them.", "The remaining notes are on the crystal's structure and ground state.", "Ho is calculated as trivalent, with its 4f electrons held in the core, so their moment and levels are left out. Its PAW file is pslibrary's, regenerated with an added f projector that was set by agreement with VASP.", "The gap in r²SCAN is usually too narrow, but the 4f levels that are left out, above all Pr's and Tb's, can really lie inside a wide gap, and make the real one narrower still."], "caution": "Some of these results are doubtful; see the notes after them.", "values": {"gap_slope_with_pressure_meV_per_GPa": 5.0, "gap_slope_with_log_volume_eV": -0.48, "least_direct_gap_slope_with_log_volume_eV": -0.44, "hydrostatic_bulk_modulus_GPa": 95.7}, "structure": {"cell": {"a": 5.178, "b": 12.224, "c": 6.613, "beta": 113.17}, "sites": [["Ho", "4e", 0.1387, 0.0509, 0.3005], ["Mo", "4e", 0.4222, 0.1435, 0.8709], ["O", "4e", 0.1914, 0.0652, 0.9622], ["O", "4e", 0.2613, 0.6536, 0.4051], ["O", "4e", 0.3081, 0.2226, 0.2942], ["O", "4e", 0.4968, 0.0691, 0.6633], ["F", "4e", 0.0436, 0.5985, 0.9623]], "relaxed_in": "r²SCAN", "starting_structure": "a calculated one from the Materials Project"}, "ground_state": {"method": "r²SCAN", "program": "our DFT code", "energy_above_hull_meV_per_atom": 0, "band_gap_eV": 4.16, "magnetic_order_without_4f_moments": "none"}, "notes_on_the_results": {"notes": ["With 2% less and more volume (steps of 0.02 in ln V), and the shape and atoms relaxed, the pressure changes by +1.98 and −1.85 GPa, which is a bulk modulus of 95.7 GPa. Each 1% of volume changes a by 0.32%, b by 0.35% and c by 0.31%, and the angles too.", "The r²SCAN gap changes by +10 meV when squeezed and by −10 meV when stretched, so dE/d ln V is −0.48 eV and dE/dP is 5.0 meV per GPa.", "The least direct gap changes by +7 meV when squeezed and by −10 meV when stretched, so its dE/d ln V is −0.44 eV and its dE/dP is 4.6 meV per GPa.", "A slope of under 1 eV in the volume is within the method's error, so even its sign is unsure."]}, "run_times": {"this_property": ["Our DFT code, r²SCAN relaxation in a fixed cell, 7 runs (28 atoms, 96 k-points): from 30 s (3 steps) to 74 s (6 steps) on 16 vCPUs (AMD EPYC), summing to 5.3 min.", "Our DFT code, r²SCAN single point with band energies, 3 runs (28 atoms, 24 k-points, bands at 33 k-points): 12 to 16 s each on 16 vCPUs (AMD EPYC), summing to 43 s.", "Together these used 97 vCPU-minutes."]}}